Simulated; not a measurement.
{"formula": "Ni", "space_group": "Fm-3m", "property": "the elastic constants, and the bulk, shear and Young's moduli", "method": {"name": "small strains, starting from the crystal as relaxed in r²SCAN", "program": "VASP 6.6.1", "run_in": "r²SCAN", "as_run": ["VASP strained the relaxed crystal, in r²SCAN."], "in_general": "The cell is strained slightly along each independent direction, its atoms are relaxed, and the elastic constants are read from the stresses, in the ground state's own method and magnetic order. The moduli are Hill's means for a dense polycrystal at 0 K. They say how a perfect crystal gives at first, and nothing of when it yields or breaks. Our DFT code, VASP or ABINIT gives the forces and stresses, and our own scripts fit the constants to them. Outside our DFT code they also relax the atoms, and they correct VASP's stress for its cutoff."}, "notes": ["VASP strained the relaxed crystal, in r²SCAN."], "structure": {"cell": {"a": 3.477}, "sites": [["Ni", "4a", 0, 0, 0]], "relaxed_in": "r²SCAN", "starting_structure": "a measured one from the Crystallography Open Database"}, "values": {"bulk_modulus_in_GPa": 221, "shear_modulus_in_GPa": 110, "Young's_modulus_in_GPa": 283}, "notes_on_the_results": {"notes": ["Elastic constants in GPa (atoms relaxed under strains of about 2%): C₁₁ = 314, C₁₂ = 174, C₄₄ = 149.", "A polycrystal, by Hill's mean: bulk modulus 221 GPa, shear modulus 110 GPa, Young's modulus 283 GPa, Poisson's ratio 0.29."]}, "run_times": {"this_calculation": ["The learned potential PET-OMat, finite-difference Hessian to precondition DFT's relaxation, 3 runs (1 atom): 1 s each on 4 vCPUs (Intel Xeon), summing to 3 s.", "VASP, r²SCAN relaxation in a fixed cell for the elastic constants, 3 runs (1 atom, 33×33×33 k-mesh, spin-polarised, 1 step): 80 s to 17 min each on 16 vCPUs, summing to 30 min.", "Together these used 8.0 vCPU-hours."]}}